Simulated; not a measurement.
{"formula": "Rh6PtSn", "space_group": "C2/m", "property": "band gap", "method": {"name": "HSE06, without phonons or spin–orbit coupling", "program": "dft", "known_error": "In our tests HSE06 closed several narrow gaps, of up to 0.3 eV, and an optical one of 0.75 eV. A zero can also be false where the real crystal has a lower symmetry."}, "caution": "The crystal's structure or ground state is in some doubt; see the notes after the results.", "structure": {"cell": {"a": 8.63, "b": 3.9, "c": 7.781, "beta": 116.84}, "sites": [["Rh", "4i", 0.2483, 0, 0.3719], ["Rh", "4i", 0.25, 0, 0.8759], ["Rh", "4i", 0.5, 0, 0.2442], ["Pt", "2a", 0, 0, 0], ["Sn", "2c", 0, 0, 0.5]], "relaxed_in": "r²SCAN", "starting_structure": "a calculated one from the Alexandria database"}, "values": {"band_gap_eV": 0.0}, "ground_state": {"method": "r²SCAN", "program": "dft", "energy_above_hull_meV_per_atom": 40, "band_gap_eV": 0.0, "band_gap_with_spin_orbit_eV": 0.0, "magnetic_order": "ferromagnetic", "kind_of_order_is_decided_in_this_method": false}, "notes_on_the_results": {"notes": ["Neither spin has a gap at the Fermi level in HSE06.", "The remaining notes are on the crystal's structure and ground state.", "The magnetic order is undecided, since the lowest states are too close to rank with confidence. DFT often gives a metal weak moments that the real one lacks, so this one's may not be real.", "Spin–orbit coupling takes the ground state's largest spin moment from 0.28 to 0.15 μB."]}, "run_times": {"this_property": ["HSE06 single point with band energies (8 atoms, 189 k-points, bands at 17 k-points, spin-polarised): 2.2 min on 16 vCPUs (AMD EPYC)."]}}